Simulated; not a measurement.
{"formula": "BaSi6N8", "space_group": "Imm2", "property": "Raman spectrum", "method": {"name": "harmonic modes at Γ, from force constants, Born charges and Raman tensors by perturbation theory in r²SCAN, with Placzek's formula for a powder's areas at 532 nm and 300 K, off resonance", "program": "The DFT code, with our own scripts for the modes, their symmetries and their areas", "known_error": "In our tests on 40 insulators, half of 110 measured Raman lines were met within 1.4%, and nine in ten within 7%; the line of largest area was the one that is measured strongest in 8 of 10 crystals (whose spectra we took from memory), and no efficiency was set against a measured one."}, "notes": ["Strongest means of largest area. Widths aren't calculated, and a narrow line may stand taller.", "Only a few kinds of bond are examined in naming a mode's motion, so it may also stretch others.", "The remaining notes are on the crystal's structure and ground state.", "The gap in r²SCAN is typically 20 to 30% too narrow, by our tests."], "caution": "Some of these results are doubtful; see the notes after them.", "structure": {"cell": {"a": 7.938, "b": 9.356, "c": 4.841}, "sites": [["Ba", "2a", 0, 0, 0], ["Si", "4d", 0, 0.3715, 0.4835], ["Si", "8e", 0.2011, 0.3392, 0.9884], ["N", "4c", 0.2154, 0, 0.5445], ["N", "4d", 0, 0.3176, 0.1386], ["N", "8e", 0.1794, 0.2982, 0.6371]], "relaxed_in": "r²SCAN", "starting_structure": "a calculated one from the Materials Project"}, "values": {"lines_allowed_by_symmetry": 42, "strongest_line_cm-1": 945, "strongest_line_percent_of_area": 15, "strongest_line_efficiency_1e-9_per_cm_per_sr": 23, "total_efficiency_1e-9_per_cm_per_sr": 160, "lines": [{"frequency_cm-1": 94, "symmetry": "A1", "area_percent_of_strongest": 5, "kinetic_energy_and_motion": "Ba 66%, Si 19%"}, {"frequency_cm-1": 99, "symmetry": "B1", "area_percent_of_strongest": 2, "kinetic_energy_and_motion": "Ba 66%, Si 19%, N 15%"}, {"frequency_cm-1": 104, "symmetry": "B2", "area_percent_of_strongest": 4, "kinetic_energy_and_motion": "Ba 67%, Si 19%"}, {"frequency_cm-1": 239, "symmetry": "A1", "area_percent_of_strongest": 26, "kinetic_energy_and_motion": "N 81%, Si 19%"}, {"frequency_cm-1": 284, "symmetry": "A2", "area_percent_of_strongest": 10, "kinetic_energy_and_motion": "N 79%, Si 21%"}, {"frequency_cm-1": 285, "symmetry": "B1", "area_percent_of_strongest": 11, "kinetic_energy_and_motion": "N 91%"}, {"frequency_cm-1": 300, "symmetry": "A1", "area_percent_of_strongest": 51, "kinetic_energy_and_motion": "N 81%, Si 18%"}, {"frequency_cm-1": 317, "symmetry": "B2", "area_percent_of_strongest": 19, "kinetic_energy_and_motion": "Si 75%, N 25%"}, {"frequency_cm-1": 331, "symmetry": "B1", "area_percent_of_strongest": 4, "kinetic_energy_and_motion": "N 55%, Si 45%"}, {"frequency_cm-1": 332, "symmetry": "B2", "area_percent_of_strongest": 4, "kinetic_energy_and_motion": "Si 73%, N 27%"}, {"frequency_cm-1": 335, "symmetry": "A2", "area_percent_of_strongest": "<1", "kinetic_energy_and_motion": "Si 74%, N 26%"}, {"frequency_cm-1": 365, "symmetry": "A2", "area_percent_of_strongest": "<1", "kinetic_energy_and_motion": "Si 76%, N 24%"}, {"frequency_cm-1": 390, "symmetry": "A2", "area_percent_of_strongest": 7, "kinetic_energy_and_motion": "Si 75%, N 25%"}, {"frequency_cm-1": 407, "symmetry": "B2", "area_percent_of_strongest": "<1", "kinetic_energy_and_motion": "N 88%"}, {"frequency_cm-1": 418, "symmetry": "B1", "area_percent_of_strongest": 11, "kinetic_energy_and_motion": "N 82%, Si 17%"}, {"frequency_cm-1": 438, "symmetry": "A1", "area_percent_of_strongest": 38, "kinetic_energy_and_motion": "N 67%, Si 33%"}, {"frequency_cm-1": 452, "symmetry": "A1", "area_percent_of_strongest": 11, "kinetic_energy_and_motion": "N 58%, Si 42%"}, {"frequency_cm-1": 463, "symmetry": "B2", "area_percent_of_strongest": 5, "kinetic_energy_and_motion": "Si 51%, N 49%"}, {"frequency_cm-1": 485, "symmetry": "A1", "area_percent_of_strongest": 8, "kinetic_energy_and_motion": "Si 61%, N 39%"}, {"frequency_cm-1": 491, "symmetry": "B1", "area_percent_of_strongest": 4, "kinetic_energy_and_motion": "Si 79%, N 21%"}, {"frequency_cm-1": 519, "symmetry": "A2", "area_percent_of_strongest": "<1", "kinetic_energy_and_motion": "Si 75%, N 25%"}, {"frequency_cm-1": 587, "symmetry": "A1", "area_percent_of_strongest": 64, "kinetic_energy_and_motion": "Si 65%, N 35%"}, {"frequency_cm-1": 590, "symmetry": "B2", "area_percent_of_strongest": 15, "kinetic_energy_and_motion": "Si 64%, N 35%"}, {"frequency_cm-1": 626, "symmetry": "A1", "area_percent_of_strongest": 68, "kinetic_energy_and_motion": "Si 77%, N 23%"}, {"frequency_cm-1": 627, "symmetry": "B1", "area_percent_of_strongest": "<1", "kinetic_energy_and_motion": "Si 89%"}, {"frequency_cm-1": 666, "symmetry": "B2", "area_percent_of_strongest": 9, "kinetic_energy_and_motion": "Si 96%"}, {"frequency_cm-1": 711, "symmetry": "B1", "area_percent_of_strongest": 2, "kinetic_energy_and_motion": "N 60%, Si 40%"}, {"frequency_cm-1": 780, "symmetry": "A1", "area_percent_of_strongest": 80, "kinetic_energy_and_motion": "Si 61%, N 39%; stretches Si–N"}, {"frequency_cm-1": 810, "symmetry": "B2", "area_percent_of_strongest": 1, "kinetic_energy_and_motion": "N 74%, Si 26%; stretches Si–N"}, {"frequency_cm-1": 831, "symmetry": "A2", "area_percent_of_strongest": 4, "kinetic_energy_and_motion": "N 76%, Si 24%; stretches Si–N"}, {"frequency_cm-1": 834, "symmetry": "A1", "area_percent_of_strongest": 12, "kinetic_energy_and_motion": "N 65%, Si 35%; stretches Si–N"}, {"frequency_cm-1": 852, "symmetry": "B1", "area_percent_of_strongest": 5, "kinetic_energy_and_motion": "N 72%, Si 28%; stretches Si–N"}, {"frequency_cm-1": 855, "symmetry": "A2", "area_percent_of_strongest": 7, "kinetic_energy_and_motion": "N 83%, Si 17%; stretches Si–N"}, {"frequency_cm-1": 869, "symmetry": "A1", "area_percent_of_strongest": 66, "kinetic_energy_and_motion": "N 85%; stretches Si–N"}, {"frequency_cm-1": 903, "symmetry": "B2", "area_percent_of_strongest": 8, "kinetic_energy_and_motion": "N 96%; stretches Si–N"}, {"frequency_cm-1": 909, "symmetry": "B1", "area_percent_of_strongest": "<1", "kinetic_energy_and_motion": "N 85%; stretches Si–N"}, {"frequency_cm-1": 934, "symmetry": "B2", "area_percent_of_strongest": 18, "kinetic_energy_and_motion": "N 79%, Si 21%; stretches Si–N"}, {"frequency_cm-1": 942, "symmetry": "B1", "area_percent_of_strongest": 1, "kinetic_energy_and_motion": "N 81%, Si 19%; stretches Si–N"}, {"frequency_cm-1": 945, "symmetry": "A1", "area_percent_of_strongest": 100, "kinetic_energy_and_motion": "N 86%; stretches Si–N"}, {"frequency_cm-1": 950, "symmetry": "A2", "area_percent_of_strongest": "<1", "kinetic_energy_and_motion": "N 82%, Si 18%; stretches Si–N"}, {"frequency_cm-1": 1104, "symmetry": "B2", "area_percent_of_strongest": 1, "kinetic_energy_and_motion": "N 82%, Si 18%; stretches Si–N"}, {"frequency_cm-1": 1138, "symmetry": "A2", "area_percent_of_strongest": 3, "kinetic_energy_and_motion": "N 80%, Si 20%; stretches Si–N"}], "optical_modes_by_where_symmetry_allows_them": {"Raman": "9A2", "Raman and infrared": "12A1 + 10B1 + 11B2"}, "mean_electronic_permittivity": 4.43}, "ground_state": {"method": "r²SCAN", "program": "dft", "energy_above_hull_meV_per_atom": 0, "magnetic_order": "none"}, "notes_on_the_results": {"notes": ["The line at 780 cm⁻¹ is 80% as strong as the strongest, so a small error could make them change places.", "In the vibration at 945 cm⁻¹, with the largest move of an atom taken as 0.1 Å, the first-order changes of length include −0.09 to +0.11 Å for Si–N (1.67 to 1.77 Å long, and changing most at 1.75), +0.05 Å for Si–Si (2.41 Å long) and 0.00 to +0.02 Å for Ba–N (2.79 to 3.24 Å long, and changing most at 3.24).", "For the three strongest lines, the sites with at least 15% of the kinetic energy are: N3 (83%) in the A1 line at 945 cm⁻¹; Si2 (56%) and N1 (27%) in the A1 line at 780 cm⁻¹; Si2 (54%) and Si1 (23%) in the A1 line at 626 cm⁻¹. An element's sites are numbered in the structure's order.", "Polar modes are given at their transverse frequencies, with only the Raman area that is scattered within about 15 cm⁻¹ of those. Their longitudinal and oblique waves scatter at other frequencies, up to 1191 cm⁻¹, and are left out of the lines, the total and the shares.", "A separate calculation of its harmonic spectrum, by frozen waves, found no imaginary mode at its own wavevectors."]}, "run_times": {"this_property": ["r²SCAN DFPT Γ-point phonons, permittivity and Born charges with their ground state (15 atoms, 45 k-points, further k-points of its own for the field's response): 22 s on 16 vCPUs (AMD EPYC).", "r²SCAN DFPT Raman tensors and χ⁽²⁾ with their ground state (15 atoms, 24 k-points, 81-point k-mesh for the density and further k-points of its own for the field's response): 40 s on 16 vCPUs (AMD EPYC).", "Together these used 17 vCPU-minutes."]}}